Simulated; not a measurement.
{"formula": "Cs3RuCl7", "space_group": "P4/mbm", "property": "magnetic ground state among collinear orders", "method": {"name": "r²SCAN+rVV10", "program": "dft", "known_error": "On insulators without a U in our tests, it told rightly whether a magnet has a net moment or is an antiferromagnet in 124 of 135, missed measured ordered moments by 0.4 μB on average, and gave an order to 9 of 22 that really have none. Its competing phases and elements may have used any of our builds. Put on one zero, their energies agreed within 0.13 meV per atom in nine of ten, but about one magnetic run in fifty ended in another state."}, "notes": ["The moments are spins alone, and a site's is that within a sphere whose radius is about 0.4 of its atom's shortest bond. That holds only a third to three quarters of a 4d or 5d ion's spin.", "A label such as Cl3 counts that element's sites, in the structure's order.", "Without a U, the gap in r²SCAN+rVV10 of a compound with moments on an open d shell can be several times too narrow."], "caution": "Some of these results are doubtful; see the notes after them.", "values": {"magnetic_order": "antiferromagnetic", "kind_of_order_is_decided_in_this_method": true, "net_moment_μB_per_formula_unit": 0.0, "site_moments_μB": {"Ru": [1.35, -1.35], "Cl3": [0.05, -0.05]}, "list_of_orders": [{"order": "the ground state's order (spins opposed in none of the Ru–Ru pairs at 6.97 Å and all at 7.11 Å)", "energy_meV_per_magnetic_atom": -2.2}, {"order": "spins opposed in half of the Ru–Ru pairs at 6.97 Å and all at 7.11 Å", "energy_meV_per_magnetic_atom": -1.3}, {"order": "parallel spins", "energy_meV_per_magnetic_atom": 0}, {"order": "spins opposed in all of the Ru–Ru pairs at 6.97 Å and all at 7.11 Å", "energy_meV_per_magnetic_atom": 0.1}]}, "structure": {"cell": {"a": 9.859, "c": 7.109}, "sites": [["Cs", "2a", 0, 0, 0], ["Cs", "4h", 0.1788, 0.6788, 0.5], ["Ru", "2d", 0, 0.5, 0], ["Cl", "2b", 0, 0, 0.5], ["Cl", "4g", 0.1681, 0.6681, 0], ["Cl", "8k", 0.382, 0.882, 0.2313]], "relaxed_in": "r²SCAN+rVV10", "starting_structure": "a calculated one from the Alexandria database"}, "ground_state": {"method": "r²SCAN+rVV10", "program": "dft", "energy_above_hull_meV_per_atom": 35}, "notes_on_the_results": {"notes": ["By their coarse meshes of k-points, the list's energies can be several meV off.", "Spins are parallel out to 6.97 Å, and opposed in all of the Ru–Ru pairs at 7.11 Å and in none at 9.86 Å. The spins form alternating (001) layers, 7.1 Å apart. With its spins parallel, the net moment is 2.00 μB per formula unit, which counts the spin outside the spheres too.", "This is the lowest state found from seven collinear starts. The list's distances and energies, per Ru, are from rougher runs with fewer k-points, on the structure relaxed from parallel spins. With the full k-points, and relaxed only where that promised a gain, this state lies 2.1 meV per Ru below parallel spins. Relaxing this order promised next to no gain, so its structure is the one to which the parallel start relaxed. The list leaves out further states, from +1.1 up.", "The ground state leaves out spin–orbit coupling, which is strong on Ru, and can change or remove the moments, and with them the order and any gap."]}}